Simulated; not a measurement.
{"formula": "Pb2TeSe", "space_group": "R-3m", "property": "effective masses", "method": {"name": "r²SCAN+rVV10 without spin–orbit coupling or phonons, as the bare bands' conductivity masses, averaged over each edge's carriers at 300 K", "program": "The DFT code and BoltzTraP2 26.3.1", "known_error": "In our tests on two lead chalcogenides, of whose gaps spin–orbit coupling takes much, masses without it were about four times the measured ones or more."}, "notes": ["A carrier's mass is the harmonic mean over directions.", "The distance to the next band is the least at one k-point, among the states within 0.1 eV of the edge.", "Coordinates of k are in the reciprocal axes of the conventional cell.", "The remaining notes are on the crystal's structure and ground state.", "The ground state's two gaps alone don't show whether spin–orbit coupling has inverted the bands.", "Without spin–orbit coupling, the gap in r²SCAN+rVV10 of a compound of Pb, Bi or Po can be far wider than the real one, as it is in PbTe and Bi₂Te₃.", "With spin–orbit coupling a gap in r²SCAN+rVV10 is usually too narrow, unless the bands are inverted, so it needn't be nearer the real one than the gap without."], "caution": "Some of these results are doubtful; see the notes after them.", "structure": {"cell": {"a": 4.467, "c": 21.837}, "sites": [["Pb", "6c", 0, 0, 0.2445], ["Te", "3a", 0, 0, 0], ["Se", "3b", 0, 0, 0.5]], "relaxed_in": "r²SCAN+rVV10", "starting_structure": "a calculated one from the Materials Project"}, "values": {"electron_mass_mₑ": 0.17, "electron_masses_by_direction_mₑ": {"in the ab plane": 0.18, "along c": 0.15}, "electron_density_of_states_mass_mₑ": 0.36, "effective_density_of_conduction_states_at_300_K_per_cm3": 5.3e+18, "conduction_bottom_at": "zone-boundary point k = (0, 0.5, 1)", "distance_to_the_next_conduction_band_eV": 0.78, "hole_mass_mₑ": 0.15, "hole_masses_by_direction_mₑ": {"in the ab plane": 0.15, "along c": 0.14}, "hole_density_of_states_mass_mₑ": 0.39, "effective_density_of_valence_states_at_300_K_per_cm3": 6e+18, "valence_top_at": "zone-boundary point k = (0, 0.5, 1)", "distance_to_the_next_valence_band_eV": 0.9}, "ground_state": {"method": "r²SCAN+rVV10", "program": "dft", "energy_above_hull_meV_per_atom": 8, "magnetic_order": "none"}, "notes_on_the_results": {"notes": ["Spin–orbit coupling, which is left out, takes much of HSE06's gap, so the real masses may be far from these, and even several times lighter.", "Spin–orbit coupling may invert these bands, which would make these masses false.", "With spin–orbit coupling the valence top is at Γ, so the holes' masses may differ from these."]}, "run_times": {"this_property": ["r²SCAN+rVV10 single point with band energies, 4 runs (4 atoms, 196 k-points): from 9 s (bands at 58 k-points) to 17 s (bands at 273 k-points) on 4 vCPUs (Intel Xeon), summing to 56 s.", "r²SCAN+rVV10 single point with band energies, 2 runs (4 atoms, 196 k-points, bands at 320 k-points): 4 to 6 s each on 16 vCPUs (AMD EPYC).", "BoltzTraP2, band interpolation and Boltzmann transport (4 atoms, 2 bands, 824 irreducible k-points): 48 s on 4 vCPUs (AMD EPYC).", "Together these used 9.6 vCPU-minutes."]}}